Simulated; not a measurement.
{"material": "amorphous SiO₂/largely crystalline HfO₂ with an oxide layer of 50% Lu and 50% Y", "family": "dipole layers between amorphous silica and largely crystalline hafnia", "design": {"dopant": "Lu", "codopant": "Y", "share": 50}, "added_cations_1e14_per_cm2": {"Lu": 3.63, "Y": 3.63}, "method": "Learned potentials made this structure. NEP89 quenched the two films, and PET-MAD relaxed them, and then, with every mass set to 25 u, melted the middle of the stack at 5000 K, held it at 3200 K for 4.5 ps, cooled it to 1400 K in 9 ps and then to 100 K, and relaxed it. r²SCAN at 500 eV (PAW, Γ point, dipole correction) then relaxed it for up to 12 steps, towards 0.12 eV/Å. Atoms tagged 0 stayed where the potentials put them, and those tagged 2 moved as one body. The undoped stacks' and crystalline oxides' values were calculated beforehand in the DFT code, with the same PAW files. A threshold shift is the vacuum step of a blank, which is the same stack with a layer of HfO₂, less this stack's.", "check_against_measurements": "This method missed its check: for six elements, differences between mean shifts were 0.32 V off, where 0.25 was allowed and predicting no change gives 0.44. That supports a large change's direction, and not its size. The other quantities are unchecked. No measured shift was compared for Lu. Measured with Y alone, in other stacks: −0.14 V for 0.1 nm of its oxide, and −0.22 V for 0.7 nm (Zheng et al., IEEE Transactions on Electron Devices, 2022).", "limits": "There is no silicon channel, gate metal or fixed charge, and the layer was put at the interface by hand. The potentials have no explicit long-range electrostatics. PET-MAD's energies favour large dipoles more than r²SCAN's do, so it probably exaggerates differences between layers. The slab's free faces can set its gap. The melt's height is fixed by an assumed volume for each oxide, which the added thickness mostly repeats.", "note": "This is one small glass. Its step scatters from glass to glass by 0.6 to 1.2 V, depending on the layer, so only the mean of many is a prediction. A state's shares are as the DFT code divides it among the atoms, and another division would give other shares.", "zero_of_the_shifts": "The blank only adds HfO₂ to HfO₂, which should shift nothing, yet its vacuum step lies 0.26 ± 0.05 V from that of the stack with no layer, for an unknown cause. So the zero of these shifts is unsure by about that much, and those from the blank were mostly more negative than the measured ones.", "threshold_shift_of_all_cells_V": {"mean": -0.373, "standard_error": 0.077, "cells": 128, "mean_from_the_stack_with_no_layer": -0.108}, "r2SCAN": {"vacuum_step_hafnia_less_silica_eV": -0.966, "slab_gap_eV": 3.958, "highest_filled_state_shares": {"O": 0.94, "Si": 0.0, "Hf": 0.06, "Lu": 0.0, "Y": 0.0}, "lowest_empty_state_shares": {"O": 0.53, "Si": 0.02, "Hf": 0.39, "Lu": 0.02, "Y": 0.04}, "threshold_shift_V": -0.124, "largest_force_left_eV_per_angstrom": 0.112, "dopants": {"Lu": {"effective_coordination_number": 4.53, "oxygen_bond_angstrom": 2.178, "share_of_its_oxygens_on_Si": 0.25, "share_of_its_oxygens_on_Hf": 0.62}, "Y": {"effective_coordination_number": 5.22, "oxygen_bond_angstrom": 2.279, "share_of_its_oxygens_on_Si": 0.16, "share_of_its_oxygens_on_Hf": 0.74}}, "Si_O_Si_bridges": 45, "oxygens_on_one_Si": 6, "O_O_bonds": 0}, "structure_from_the_learned_potentials": {"cell_angstrom": [10.5, 10.5, 29.0], "elements": "O O O Si O O Si Si O O O O O O Si O O Si Si O O O Si O O Si Si Si Si O O O Si Si O O O O O O O O O Si O Si O O O O O O Si Si Si O Si O Si O Si O O Si O Si Si O O O O O O O Hf Hf O O O Hf O O O Hf O Hf Hf O O O O Hf O Hf O O Hf O Hf O Hf O O Hf O Hf O O O O O O Hf O O O O Hf Hf Hf O O O O O Hf O Hf O O O Hf Hf Hf O O Hf O Hf O O O O O O O Lu Y Y Y Y O O O O O Lu O Lu O O Lu O O", "tags": "01010100010011000111100111110000001010000111001100110011100000001111001121211112211112222111111121111222212212222111221122211112121121122122112111111111111111111111", "positions_angstrom": [[1.491, 1.993, 8.679], [1.93, 4.401, 9.998], [9.067, 2.102, 5.173], [6.341, 7.893, 11.163], [9.126, 8.83, 7.33], [0.805, 4.125, 12.332], [10.117, 4.784, 8.054], [3.852, 3.66, 6.342], [1.049, 8.034, 7.397], [3.482, 9.312, 12.345], [8.272, 7.332, 5.33], [5.706, 0.946, 7.9], [7.612, 2.135, 9.608], [0.305, 10.134, 8.865], [5.2, 6.271, 6.956], [8.322, 10.027, 5.135], [3.523, 3.583, 7.902], [0.84, 0.897, 9.696], [4.558, 2.282, 11.578], [9.992, 5.985, 15.526], [8.14, 0.939, 11.934], [2.605, 4.09, 5.429], [10.39, 8.672, 8.333], [1.359, 0.266, 13.206], [9.493, 8.715, 12.042], [8.649, 2.162, 10.898], [6.892, 0.122, 11.287], [0.581, 4.776, 10.903], [1.323, 4.971, 5.804], [8.034, 4.657, 5.526], [4.728, 7.453, 5.95], [4.507, 6.543, 8.404], [7.152, 0.854, 8.651], [3.943, 8.838, 6.246], [3.139, 7.77, 10.31], [4.949, 4.838, 6.252], [9.993, 4.654, 9.651], [9.481, 3.463, 7.35], [6.614, 1.457, 5.454], [8.233, 0.871, 7.432], [0.058, 4.29, 5.064], [7.284, 10.183, 9.746], [5.35, 3.549, 12.179], [4.155, 7.959, 9.065], [1.112, 4.947, 7.432], [1.286, 8.006, 5.784], [10.148, 1.676, 10.491], [1.994, 0.327, 10.692], [4.82, 10.1, 5.819], [6.773, 6.34, 7.217], [8.475, 3.536, 11.682], [9.868, 7.767, 9.558], [9.26, 3.594, 5.733], [5.319, 1.043, 6.309], [2.63, 3.158, 9.185], [5.167, 7.105, 12.004], [2.595, 0.182, 12.194], [9.29, 6.03, 7.415], [9.034, 8.709, 5.706], [0.013, 8.662, 5.056], [8.076, 6.075, 6.333], [2.578, 8.879, 5.396], [1.52, 6.485, 5.307], [8.101, 0.973, 5.809], [5.601, 8.322, 9.775], [3.556, 7.723, 11.908], [9.423, 7.474, 11.081], [10.447, 6.263, 11.539], [3.565, 8.89, 7.825], [4.25, 2.17, 5.913], [2.742, 6.756, 12.831], [5.566, 1.022, 11.284], [6.852, 5.33, 23.237], [6.553, 3.97, 19.87], [4.14, 5.567, 23.337], [1.624, 8.129, 19.048], [0.722, 9.832, 19.9], [8.357, 9.154, 18.68], [3.691, 8.217, 18.795], [4.256, 1.665, 23.377], [8.164, 0.216, 23.379], [8.957, 5.337, 18.524], [2.713, 1.033, 19.609], [8.229, 5.274, 16.344], [1.506, 6.29, 17.909], [6.921, 7.258, 22.551], [1.357, 3.523, 21.768], [5.218, 7.28, 23.77], [10.437, 3.448, 23.356], [10.202, 1.384, 14.948], [5.051, 1.98, 18.237], [9.343, 10.459, 19.745], [8.915, 9.49, 15.675], [10.178, 7.952, 16.204], [8.348, 1.194, 20.994], [9.942, 1.236, 18.277], [9.514, 9.038, 23.172], [4.121, 4.981, 18.423], [8.304, 7.116, 19.36], [3.055, 6.267, 15.74], [4.676, 1.384, 16.366], [7.98, 8.016, 23.944], [8.267, 6.14, 21.406], [9.13, 5.067, 22.931], [5.647, 1.914, 21.944], [4.326, 10.342, 19.38], [2.67, 2.074, 22.295], [4.85, 5.354, 21.522], [7.249, 5.256, 14.404], [2.285, 4.98, 22.774], [2.934, 10.457, 23.536], [8.439, 8.971, 21.462], [6.342, 3.836, 21.789], [6.124, 0.12, 19.939], [3.323, 9.54, 21.162], [1.684, 3.678, 19.809], [10.213, 6.727, 23.417], [4.129, 8.894, 23.006], [2.569, 4.545, 16.713], [4.427, 6.458, 19.653], [4.587, 3.615, 23.851], [5.448, 10.475, 23.497], [7.975, 3.254, 22.835], [6.589, 0.715, 16.023], [8.317, 7.269, 17.086], [5.877, 3.796, 18.004], [0.554, 8.221, 14.488], [9.341, 1.759, 22.714], [2.453, 6.646, 20.397], [0.162, 0.31, 23.324], [7.714, 3.367, 16.912], [1.351, 2.059, 18.554], [6.784, 0.074, 21.871], [0.372, 5.189, 19.086], [10.405, 7.221, 19.775], [2.833, 7.308, 23.232], [1.643, 0.178, 21.803], [2.471, 2.116, 16.926], [1.249, 6.785, 22.025], [5.754, 8.729, 21.604], [0.315, 1.744, 21.162], [0.053, 5.071, 21.293], [0.791, 8.754, 22.14], [6.325, 7.036, 19.504], [1.868, 3.99, 14.943], [1.292, 8.82, 17.18], [3.349, 8.787, 16.062], [6.826, 9.05, 16.727], [8.685, 1.424, 16.393], [1.101, 5.785, 13.843], [5.162, 5.872, 15.21], [6.323, 5.578, 16.974], [3.742, 2.563, 10.212], [7.716, 6.92, 11.138], [4.545, 3.613, 16.136], [3.452, 1.556, 12.59], [1.744, 1.85, 14.736], [0.719, 3.845, 17.568], [7.037, 4.776, 12.36], [3.35, 0.313, 15.236], [6.682, 9.214, 12.034], [9.984, 9.92, 13.701], [4.612, 10.026, 17.379], [5.312, 8.012, 15.586]]}, "structure_after_r2SCAN": {"cell_angstrom": [10.5, 10.5, 29.0], "elements": "O O O Si O O Si Si O O O O O O Si O O Si Si O O O Si O O Si Si Si Si O O O Si Si O O O O O O O O O Si O Si O O O O O O Si Si Si O Si O Si O Si O O Si O Si Si O O O O O O O Hf Hf O O O Hf O O O Hf O Hf Hf O O O O Hf O Hf O O Hf O Hf O Hf O O Hf O Hf O O O O O O Hf O O O O Hf Hf Hf O O O O O Hf O Hf O O O Hf Hf Hf O O Hf O Hf O O O O O O O Lu Y Y Y Y O O O O O Lu O Lu O O Lu O O", "tags": "01010100010011000111100111110000001010000111001100110011100000001111001121211112211112222111111121111222212212222111221122211112121121122122112111111111111111111111", "positions_angstrom": [[1.491, 1.993, 8.679], [1.905, 4.411, 9.962], [9.067, 2.102, 5.173], [6.278, 7.864, 11.104], [9.126, 8.83, 7.33], [0.712, 4.023, 12.251], [10.117, 4.784, 8.054], [3.852, 3.66, 6.342], [1.049, 8.034, 7.397], [3.325, 9.165, 12.334], [8.272, 7.332, 5.33], [5.706, 0.946, 7.9], [7.605, 2.117, 9.614], [0.241, 10.139, 8.864], [5.2, 6.271, 6.956], [8.322, 10.027, 5.135], [3.523, 3.583, 7.902], [0.828, 0.888, 9.682], [4.448, 2.168, 11.572], [9.513, 5.858, 15.23], [8.107, 0.864, 11.917], [2.605, 4.09, 5.429], [10.39, 8.672, 8.333], [1.104, 0.18, 12.951], [9.332, 8.693, 11.804], [8.63, 2.121, 10.917], [6.843, 0.067, 11.261], [0.541, 4.733, 10.861], [1.323, 4.971, 5.804], [8.034, 4.657, 5.526], [4.728, 7.453, 5.95], [4.507, 6.543, 8.404], [7.152, 0.854, 8.651], [3.943, 8.838, 6.246], [3.064, 7.666, 10.278], [4.949, 4.838, 6.252], [9.947, 4.611, 9.633], [9.481, 3.463, 7.35], [6.614, 1.457, 5.454], [8.233, 0.871, 7.432], [0.058, 4.29, 5.064], [7.271, 10.158, 9.722], [5.159, 3.46, 12.205], [4.094, 7.943, 9.061], [1.112, 4.947, 7.432], [1.286, 8.006, 5.784], [10.137, 1.659, 10.501], [2.02, 0.25, 10.584], [4.82, 10.1, 5.819], [6.773, 6.34, 7.217], [8.382, 3.483, 11.698], [9.914, 7.654, 9.475], [9.26, 3.594, 5.733], [5.319, 1.043, 6.309], [2.611, 3.153, 9.172], [5.117, 7.015, 11.897], [2.469, 0.05, 12.135], [9.29, 6.03, 7.415], [9.034, 8.709, 5.706], [0.013, 8.662, 5.056], [8.076, 6.075, 6.333], [2.578, 8.879, 5.396], [1.52, 6.485, 5.307], [8.101, 0.973, 5.809], [5.514, 8.376, 9.763], [3.485, 7.59, 11.875], [9.346, 7.389, 10.954], [10.372, 6.213, 11.497], [3.565, 8.89, 7.825], [4.25, 2.17, 5.913], [2.756, 6.552, 12.813], [5.525, 0.975, 11.255], [6.208, 4.982, 22.874], [6.005, 3.648, 19.526], [3.495, 5.22, 22.974], [1.069, 7.858, 18.827], [0.075, 9.551, 19.572], [7.762, 8.919, 18.332], [3.117, 7.924, 18.378], [3.612, 1.317, 23.013], [7.519, -0.132, 23.016], [8.317, 5.145, 18.181], [2.119, 0.706, 19.17], [7.693, 5.118, 16.035], [1.01, 5.923, 17.72], [6.277, 6.91, 22.187], [0.713, 3.176, 21.404], [4.574, 6.932, 23.407], [9.793, 3.1, 22.993], [9.791, 1.246, 14.662], [4.555, 1.717, 17.888], [8.734, 10.241, 19.365], [8.439, 9.328, 15.291], [9.626, 7.789, 15.9], [7.698, 0.884, 20.646], [9.347, 0.962, 17.889], [8.87, 8.69, 22.809], [3.598, 4.682, 18.109], [7.711, 6.914, 19.061], [2.529, 6.082, 15.563], [4.184, 1.162, 16.025], [7.336, 7.668, 23.58], [7.622, 5.793, 21.043], [8.486, 4.719, 22.567], [5.003, 1.566, 21.58], [3.748, 10.035, 18.99], [2.026, 1.726, 21.932], [4.206, 5.007, 21.159], [6.805, 5.189, 14.134], [1.641, 4.632, 22.411], [2.29, 10.109, 23.173], [7.795, 8.623, 21.098], [5.697, 3.488, 21.425], [5.528, -0.221, 19.58], [2.663, 9.2, 20.756], [1.092, 3.371, 19.45], [9.569, 6.379, 23.053], [3.485, 8.546, 22.643], [2.019, 4.341, 16.596], [3.854, 6.183, 19.321], [3.943, 3.267, 23.488], [4.803, 10.127, 23.133], [7.33, 2.907, 22.472], [6.083, 0.509, 15.616], [7.758, 7.096, 16.729], [5.375, 3.545, 17.637], [0.265, 8.094, 14.303], [8.697, 1.412, 22.35], [1.945, 6.419, 20.136], [-0.482, -0.038, 22.961], [7.203, 3.171, 16.554], [0.755, 1.783, 18.201], [6.139, -0.273, 21.508], [-0.293, 4.869, 18.759], [9.847, 6.898, 19.488], [2.189, 6.96, 22.869], [0.999, -0.17, 21.44], [1.966, 2.014, 16.659], [0.605, 6.437, 21.662], [5.11, 8.381, 21.24], [-0.327, 1.413, 20.777], [-0.591, 4.712, 20.919], [0.147, 8.406, 21.776], [5.753, 6.741, 19.212], [1.392, 3.88, 14.786], [0.699, 8.504, 16.971], [2.806, 8.485, 15.805], [6.27, 8.844, 16.294], [8.156, 1.264, 16.005], [0.863, 5.738, 13.778], [4.584, 5.611, 14.821], [5.766, 5.349, 16.615], [3.684, 2.514, 10.198], [7.638, 6.879, 10.979], [4.085, 3.341, 15.782], [3.36, 1.393, 12.556], [1.301, 1.778, 14.508], [0.033, 3.559, 17.238], [6.817, 4.731, 12.145], [2.764, 0.095, 15.048], [6.607, 9.161, 12.017], [9.726, 9.835, 13.494], [4.175, 9.745, 17.022], [4.759, 7.76, 15.208]]}, "run_times": ["melt and quench of 2 cells with the learned potential PET-MAD, 64 runs (164 atoms): 2,047 to 5,212 s each on 4 vCPUs (AMD EPYC, Intel Xeon).", "r²SCAN relaxation, 128 runs (164 atoms): 135 to 1,045 s each on 16 vCPUs (AMD EPYC, Intel Xeon).", "HSE06 single point, 4 runs (164 atoms): 810 to 1,024 s each on 16 vCPUs (Intel Xeon)."]}